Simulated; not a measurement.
{"formula": "Cu4Au4Ge", "space_group": "I4/mmm", "property": "Bader charges", "method": {"name": "r²SCAN, with Bader's analysis of the density", "program": "our DFT code", "known_error": "In our tests on over 100 crystals, our DFT code's and VASP's mean charges of an element differed by 0.01 e in the median, and by about 0.3 e at most, in perchlorates, where our DFT code's match a calculation with all the electrons."}, "notes": ["A Bader charge is not an oxidation state: in a salt it's usually smaller, and in an alloy it also counts how the atoms share the space.", "Our own script averages the atoms' charges, and gives any maximum of the density on a bond between two like atoms of a non-metal or metalloid to those atoms.", "Electrons between the atoms, as in an electride, count as an atom's unless the density has a maximum there.", "The values leave out spin–orbit coupling."], "structure": {"cell": {"a": 8.514, "c": 3.72}, "sites": [["Cu", "8i", 0.3519, 0, 0], ["Au", "8h", 0.3326, 0.3326, 0], ["Ge", "2a", 0, 0, 0]], "relaxed_in": "r²SCAN", "starting_structure": "a calculated one from the Alexandria database"}, "values": {"mean_charges_e": {"Cu": 0.23, "Au": -0.34, "Ge": 0.45}, "mean_basin_volumes_Å3": {"Cu": 11.8, "Au": 18.3, "Ge": 14.2}}, "ground_state": {"method": "r²SCAN", "program": "our DFT code", "energy_above_hull_meV_per_atom": 110, "magnetic_order": "none"}, "run_times": {"this_property": ["Our DFT code, r²SCAN single point with Bader charges (9 atoms, 648 k-points): 39 s on 4 vCPUs (Intel Xeon)."]}}